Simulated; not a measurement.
{"formula": "Mn2Ru", "space_group": "Fd-3m", "property": "orbital make-up of the electronic states", "method": {"name": "r²SCAN, with Löwdin's projections of the states", "program": "our DFT code", "known_error": "In our tests on 61 crystals, our DFT code and VASP agreed within 0.05 eV on a centre and 1 point on a share nine times in ten, but another choice of orbitals often changes a share by 10 to 60% of itself, and typically moves a centre by 0.1 eV, or by 0.3 for an early metal's d and 0.7 for a metal's p."}, "notes": ["Our DFT code projects the states on free atoms' orbitals, made orthogonal by Löwdin's method, and our own script averages over energy, so counts and shares are approximate.", "A shell's centre is the mean energy of the middle 80% of its filled states, over all its element's atoms, and its marks are the means around their 10% and 90% points. Its count includes its share of the bonds, so a formally empty shell has one too.", "Energies are from the Fermi level, and states are counted down to −12 eV. A shell may have gaps between its marks, so its centre is a mean and needn't be a level. Weight in a distant band can pull a mark far out, and the centre too.", "Densities of states are of both spins, and are converged to about 5%, except beside narrow peaks and in dips. Those at the Fermi level are averaged over about 0.1 eV, so beside a steep edge they take in its tail.", "The rest of the states lies in shells that aren't named, such as most elements' outer s, or in no orbital, as between the atoms. Most metals' empty p shells aren't projected on, so their neighbours' counts and shares take in part of that weight.", "The remaining notes are on the crystal's structure and ground state.", "r²SCAN can give a metal moments that are too large, or that the real one lacks, and can choose the wrong order.", "r²SCAN's large moments on Mn made several metals' volumes over 5% too large in our tests."], "caution": "The crystal's structure or ground state is in some doubt; see the notes after the results.", "values": {"filled_shells": {"Mn 3d": {"electrons_per_atom": 5.7, "centre_eV": -3.23, "lower_mark_eV": -4.9, "upper_mark_eV": -1.1}, "Ru 4d": {"electrons_per_atom": 7.4, "centre_eV": -2.44, "lower_mark_eV": -4.6, "upper_mark_eV": -0.6}}, "states_at_the_fermi_level_per_eV_per_atom": 1.08, "mean_states_per_eV_per_atom_in_ranges_from_the_fermi_level": {"−1.5 to 0 eV": 0.92, "−0.3 to 0 eV": 1.08, "0 to 0.3 eV": 1.03, "0 to 1.5 eV": 1.1}, "shares_at_the_fermi_level_percent": {"Mn 3d": 52, "Ru 4d": 38, "the rest": 10}, "states_at_the_fermi_level_per_eV_per_atom_of_its_element": {"Mn 3d": 0.84, "Ru 4d": 1.24}}, "structure": {"origin_choice": 2, "cell": {"a": 6.821}, "sites": [["Mn", "16c", 0, 0, 0], ["Ru", "8b", 0.375, 0.375, 0.375]], "relaxed_in": "r²SCAN", "starting_structure": "a calculated one from the Open Quantum Materials Database"}, "ground_state": {"method": "r²SCAN", "program": "our DFT code", "energy_above_hull_meV_per_atom": 294, "magnetic_order": "antiferromagnetic"}, "notes_on_the_results": {"notes": ["Within 1.5 eV of the Fermi level the density of states, per eV and atom and averaged over about 0.1 eV, is highest (1.56) at +0.75 eV. Within 1.5 eV of the Fermi level it is lowest (0.52) at −0.75 eV.", "The remaining notes are on the crystal's structure and ground state.", "Another structure of this formula, one from OQMD in space group P6_3/mmc, lies 72 meV per atom below the crystal.", "In its magnetic order, a distortion strains the crystal by up to 0.6% and shifts atoms by up to 0.06 Å, which is averaged out in the structure that is given."]}, "run_times": {"this_property": ["Our DFT code, r²SCAN single point with density of states (12 atoms, 320 k-points, 1,960-point k-mesh for the density of states, spin-polarised): 58 s on 16 vCPUs (AMD EPYC)."]}}